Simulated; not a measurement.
{"formula": "Co2FeSi", "space_group": "Fm-3m", "property": "band gap", "method": {"name": "HSE06, without phonons or spin–orbit coupling", "program": "dft"}, "notes": ["HSE06 exaggerates a metal's splitting of the spins, and can make a half-metal of one that really has no such gap, or no moments.", "The remaining notes are on the crystal's structure and ground state.", "r²SCAN can give a metal moments that are too large, or that the real one lacks, and can choose the wrong order."], "caution": "Some of these results are doubtful; see the notes after them.", "structure": {"cell": {"a": 5.6}, "sites": [["Co", "8c", 0.25, 0.25, 0.25], ["Fe", "4a", 0, 0, 0], ["Si", "4b", 0.5, 0.5, 0.5]], "relaxed_in": "r²SCAN", "starting_structure": "a calculated one from the Materials Project"}, "values": {"band_gap_eV": 0.0, "gap_of_one_spin_eV": 1.97}, "ground_state": {"method": "r²SCAN", "program": "dft", "energy_above_hull_meV_per_atom": 0, "band_gap_eV": 0.0, "magnetic_order": "ferromagnetic"}, "notes_on_the_results": {"notes": ["It is a half-metal in HSE06: the minority spin has a gap of 1.97 eV, with the Fermi level about 0.9 eV above the gap's lower edge.", "In r²SCAN it isn't a half-metal."], "on_the_method": {"known_error": "In our tests HSE06 and r²SCAN disagreed on which magnets are half-metals, as on Co₂MnSi and Co₂FeSi, and we have no test of one spin's gap against measurement."}}, "run_times": {"this_property": ["HSE06 single point with band energies (4 atoms, 7×7×7 k-mesh, bands at 7 k-points, spin-polarised): 44 s on 16 vCPUs (AMD EPYC).", "HSE06 single point (4 atoms, 7×7×7 k-mesh, spin-polarised): 10 s on 16 vCPUs (AMD EPYC).", "Together these used 14 vCPU-minutes."]}}